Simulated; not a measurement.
{"formula": "CdCoGe2O6", "space_group": "C2/c", "property": "magnetic ordering temperature, exchange couplings and magnons", "method": {"name": "r²SCAN+U (U = 2.3 eV on Co) fit to collinear orders' energies, with a classical Monte Carlo", "program": "The DFT code and UppASD 6.0.2", "known_error": "On oxides and fluorides with a U it was mostly too low, and came within a quarter of the measured ordering temperature for 7 of 9 in our first test but only 1 of 11 in a second, where it gave 0.1 to 2 times the measured one, and it was far too high for a ferromagnetic iodide."}, "notes": ["The couplings are from the energies of collinear orders, with the relaxed crystal held. 14 runs were made, in cells of up to 40 atoms. The k-meshes have 20 to 40 points.", "The magnons are from linear spin-wave theory without anisotropy.", "The Curie–Weiss temperature is much rougher than an ordering temperature, and can have the wrong sign where couplings compete.", "A coupling's neighbours are the number of such pairs that an atom of its first site has, on average.", "With the same couplings, quantum spins S would have mean-field and Curie–Weiss temperatures (S + 1)/S times as large as these classical ones.", "With a U the couplings and magnons may still be too strong. Classical spins order too low, which can hide that in the temperature.", "The remaining notes are on the crystal's structure and ground state.", "In our tests on oxides, the gap in r²SCAN with a U missed measured ones by 0.5 eV on average, and was about as often too wide as too narrow.", "r²SCAN+U can choose the wrong magnetic order, or give one to a crystal that really has none."], "structure": {"cell": {"a": 9.976, "b": 9.165, "c": 5.359, "beta": 103.3}, "sites": [["Cd", "4e", 0, 0.2133, 0.25], ["Co", "4e", 0, 0.5924, 0.25], ["Ge", "8f", 0.2077, 0.0939, 0.784], ["O", "8f", 0.1136, 0.4144, 0.1316], ["O", "8f", 0.1282, 0.2501, 0.6448], ["O", "8f", 0.1426, 0.0506, 0.0607]], "relaxed_in": "r²SCAN+U (U = 2.3 eV on Co)", "starting_structure": "a calculated one from the Alexandria database"}, "values": {"neel_temperature_K": 15, "mean_field_temperature_K": 23, "curie_weiss_temperature_K": -0.12, "model_keeps_the_order": true, "magnon_bandwidth_meV": 5.9, "fastest_magnon_speed_km_per_s": 1.5, "slowest_magnon_speed_km_per_s": 0.85, "mean_spins_with_what_they_induce_μB": {"Co": 3.0}, "chief_couplings": [{"pair": "Co–Co", "distance_Å": 3.17, "neighbours": 2, "spins": "parallel", "J_meV": 1.46}, {"pair": "Co–Co", "distance_Å": 5.85, "neighbours": 2, "spins": "opposed", "J_meV": -1.07}, {"pair": "Co–Co", "distance_Å": 6.77, "neighbours": 4, "spins": "opposed", "J_meV": -0.2}]}, "ground_state": {"method": "r²SCAN+U", "program": "dft", "energy_above_hull_meV_per_atom": 4, "magnetic_order": "antiferromagnetic"}, "notes_on_the_results": {"notes": ["They are fitted to E = −Σ J e·e over pairs of unit vectors, so a positive J favours parallel spins. There are 5 couplings, out to 6.8 Å, which take in those of longer bonds. Of the couplings, 2 are too small to tell from none, and taken as none. The fit misses the energies by 0.02 meV per spin, where those energies span 5.1 meV per spin.", "All of one atom's couplings add up to: Co +5.86 meV. In such a sum each counts as positive where it favours this order. In the model, parallel spins lie 2.9 meV per spin above this order, with the structure held.", "In the model this order is stable against every small turn, so no spiral, canting or other order lies lower."]}, "run_times": {"this_property": ["r²SCAN+U single point, 12 runs (40 atoms, spin-polarised): from 12 s to 76 s (both of those: 24 k-points) on 16 vCPUs, summing to 5.5 min.", "r²SCAN+U single point, 2 runs (20 atoms, 40 k-points, spin-polarised): 57 to 93 s each on 4 vCPUs (Intel Xeon).", "UppASD, classical Heisenberg Monte Carlo temperature scan with the model's ground state and spin waves (4 spins and 16 couplings per cell, supercells of some thousands of spins): 20 s on 16 vCPUs (AMD EPYC).", "Together these used 1.7 vCPU-hours."]}}